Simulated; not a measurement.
{"formula": "SrO0.5N1.5", "space_group": "I4/mmm", "property": "random alloy", "of": {"alloy": "Sr(O1-xNx)2", "x": 0.75}, "method": {"name": "r²SCAN on a special quasirandom cell of 60 atoms, at 0 K and without the entropy of mixing", "program": "The DFT code, and icet 4.0 for the arrangement", "known_error": "We have no test on such alloys, and in our tests on eight alloys of two metals, the mixing energy missed the measured or fitted one by 17 meV per atom on average, and by 48 in Cu–Au."}, "notes": ["The formation energy is relative to fcc Sr (ferromagnetic in r²SCAN, unlike the real metal; the moments lower that metal by about 8 meV per Sr atom), N₂ molecules and O₂ molecules."], "structure": {"cell": {"a": 3.79, "c": 6.362}, "sites": [["Sr", "2a", 0, 0, 0], [{"O": 0.25, "N": 0.75}, "4e", 0, 0, 0.3972]], "relaxed_in": "r²SCAN", "starting_structure": "one between the relaxed SrO2 and SrN2, both begun in the structure of SrO2, which is a measured one from the Crystallography Open Database"}, "values": {"mixing_energy_meV_per_atom": 94.5, "interaction_parameter_eV_per_shared_site": 0.756, "formation_energy_eV_per_atom": -0.918, "net_spin_moment_μB_per_atom": null, "mean_sizes_of_spin_moments_in_atomic_spheres_μB": {"N": 0.14}, "density_g_per_cm3": 4.24, "volume_Å3_per_atom": 15.23, "volume_above_vegards_law_percent": 1.2, "mean_nearest_neighbour_distances_Å": {"O–O": 1.5, "O–N": 1.46, "N–N": 1.21}}, "ground_state": {"method": "r²SCAN", "program": "dft", "energy_above_hull_meV_per_atom": 403}, "notes_on_the_results": {"notes": ["The cell has no gap in r²SCAN, so HSE06 wasn't run.", "By a learned potential, SrO2 would distort in this structure and gain 19 meV per atom. Its energy and volume leave that out, while the alloy's cell was free to distort, so the mixing energy may be too low, and the departure from Vegard's law may be the distortion's.", "Among measured and predicted phases the hull is of SrN2 (I4/mmm), SrO (Fm-3m) and solid N2 (Pa-3), and lies 309 meV per atom below the end members in this structure, from which the mixing energy is taken.", "The mixing energy takes the end members on the cell's own k-points, and would be 94.5 meV per atom with them on their usual meshes. In our tests on small cells of metals, the k-points left errors of up to 4 meV per atom in the mixing energy.", "The cell's spins were started in the antiferromagnetic order that was found for SrN2. No other start was tried, so a lower state may exist, and a real alloy's spins may be disordered. The mixing energy is taken from each end member's own lowest state, which for SrO2 has no moments.", "The cell's net moment of 0.04 μB per atom doesn't count as a value, since it depends on how this one arrangement shares the atoms between the two directions of spin.", "The distances are means over each shared site's nearest atom.", "The structure is the supercell's average, in SrO2's symmetry, and the atoms lie up to 0.48 Å from its sites. A learned potential took the relaxation's first steps, and DFT finished it."]}, "run_times": {"this_property": ["r²SCAN single point, 2 runs (3 atoms): 4 s (200 k-points, spin-polarised) and 4 s (864 k-points) on 4 vCPUs (Intel Xeon 6975P-C).", "r²SCAN relaxation (3 atoms, 200 k-points, 6 steps): 3 s on 4 vCPUs (AMD EPYC 9R45).", "r²SCAN single point with band energies, 2 runs (3 atoms, 200 k-points): 4 s (bands at 10 k-points) and 5 s (bands at 114 k-points) on 4 vCPUs (AMD EPYC).", "The learned potential PET-MAD, first guess at the structure, which DFT may not use (3 atoms): 11 s on 4 vCPUs (AMD EPYC).", "r²SCAN single point, 22 runs: from 4 s (3 atoms, 200 k-points, spin-polarised) to 18 s (6 atoms, 500 k-points, spin-polarised, light settings) on 4 vCPUs (AMD EPYC), summing to 3.1 min.", "r²SCAN single point (60 atoms, 5×5×5 k-mesh, spin-polarised): 5.7 min on 16 vCPUs (AMD EPYC).", "r²SCAN relaxation, 7 runs: from 6 s (3 atoms, 7×7×7 k-mesh, 4 steps) to 13 s (3 atoms, 400 k-points, spin-polarised, 7 steps) on 4 vCPUs (AMD EPYC), summing to 72 s.", "r²SCAN relaxation, 4 runs (spin-polarised): from 7 s (6 atoms, 392 k-points, 6 steps) to 4.4 min (60 atoms, 48 k-points, 7 steps) on 16 vCPUs (AMD EPYC), summing to 5.0 min.", "r²SCAN single point with band energies, 2 runs (6 atoms, 968 k-points, spin-polarised): 7 s (bands at 235 k-points) and 14 s (bands at 680 k-points) on 16 vCPUs (AMD EPYC).", "r²SCAN single point with band energies (6 atoms, 968 k-points, bands at 17 k-points, spin-polarised): 12 s on 4 vCPUs (AMD EPYC).", "The learned potential PET-OMat, relaxations of the shaken end members, with the choice of their supercell (60 atoms): 1.9 min on 4 vCPUs (AMD EPYC).", "icet and the learned potential PET-OMat, search for a special quasirandom structure, and its relaxation to start DFT from (60 atoms): 46 s on 4 vCPUs (AMD EPYC).", "Together these used 3.5 vCPU-hours.", "Its runs, timed or not, include those on its pure end members."]}}